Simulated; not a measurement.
{"formula": "Ti2GeSi", "space_group": "P2_1/m", "property": "a calculation that gave no result", "of": {"calculation": "a search for hops in a learned potential", "settings": {"ion": "Ti", "by": "interstitial"}}, "method": {"name": "a search for hops in a learned potential, for the crystal as relaxed in r²SCAN", "program": "UPET 0.3.1, and the DFT code"}, "structure": {"cell": {"a": 5.04, "b": 3.675, "c": 6.623, "beta": 90.23}, "sites": [["Ti", "2e", 0.126, 0.25, 0.1672], ["Ti", "2e", 0.3637, 0.25, 0.6872], ["Ge", "2e", 0.8379, 0.25, 0.5505], ["Si", "2e", 0.6421, 0.25, 0.043]], "relaxed_in": "r²SCAN", "starting_structure": "an ordered model of a disordered alloy, made by putting other elements into a structure from the Materials Project or the Crystallography Open Database and relaxing it with the learned potential PET-OMat"}, "ground_state": {"method": "r²SCAN", "program": "dft", "energy_above_hull_meV_per_atom": 15, "magnetic_order": "none"}, "notes_on_the_results": {"notes": ["No barrier is given for interstitial Ti, since the search in the learned potential failed to reach the saddle of a hop that may decide the barrier, and a second search, in PET-OMat, gave no sound path either. So DFT had no sound path to calculate. The search ran in the learned potential PET-MAD, in a supercell of 64 atoms that repeats every 10.1 Å, with the crystal's lattice held. The interstitial and its saddles were then relaxed again in a cell of 320 atoms (16.7 Å), whose energies are given. The interstitial can rest in several forms. Form A is at (0.73, 0.25, 0.44), with 3 Ge at 2.42 to 2.72 Å, 4 Ti at 2.43 to 2.69 Å and 1 Si at 2.56 Å (1 atom of Ge has moved 1.6 Å). Form B, which is 0.18 eV higher, is at (0.63, 0.25, 0.14), with 3 Si at 2.35 to 2.51 Å and 4 Ti at 2.55 to 2.71 Å (1 atom of Si has moved 1.9 Å). Form C, which is 0.35 eV higher, is at (0.29, 0.75, 0.02), with 3 Si at 2.39 to 2.54 Å, 4 Ti at 2.55 to 2.64 Å and 1 Ge at 2.68 Å (1 atom of Si has moved 1.9 Å). Form D, which is 0.45 eV higher, is at (0.52, 0.04, 0.36), with 1 Ti at 1.96 Å, 2 Ge at 2.42 Å and 1 Si at 2.44 Å. Energies are counted from the interstitial's lowest form. The interstitial's lowest hops are one from form D to form D, of 1.56 Å along b, with its saddle at 0.71 eV; one from form D to form D, in which 2 atoms move together, by 1.26 and 1.26 Å, at 0.79 eV (1.09 in the smaller cell); one from form A to form A, in which 2 atoms move together, by 2.08 and 2.08 Å, at 0.84 eV; one from form D to form D, in which 2 atoms move together, by 2.45 and 1.26 Å, at 0.89 eV; one from form A to form B, of 2.07 Å in the ac plane, at 0.92 eV. Of 40 candidate hops, 13 were followed to a saddle. As the potential relaxes them, without DFT, the hops that it followed to a saddle cross the crystal along b at 0.79 eV, which is at best an upper limit. That figure doesn't count as a value. Halfway along, and roughly relaxed by the potential in the smaller cell, one hop whose saddle wasn't reached lies at 0.49 eV. The search broke down there, so that is no result. Its band had its highest image at 28.61 eV when given up, which is no result either. The search was then repeated with PET-OMat as the potential. As the potential relaxes them, without DFT, the hops that it followed to a saddle cross the crystal along b at 0.53 eV, which is at best an upper limit. That figure doesn't count as a value. Halfway along, and roughly relaxed by the potential in the smaller cell, one hop whose saddle wasn't reached lies at 0.58 eV. The search broke down there, so that is no result. Its band had its highest image at 17.31 eV when given up, which is no result either. Every barrier, place, length and energy here, but the perfect crystal's, comes from structures that the learned potential relaxed and DFT didn't. Fixed settings of the search for hops, unless a run says otherwise: BFGS relaxes the defect's forms to 0.015 eV/Å or for 150 steps, whichever comes first. A band starts with 5 to 9 images between its ends, and has springs of 1 eV/Å² and the improved tangent. FIRE moves it to 0.3 eV/Å or for 25 steps, and then, with its top image climbing and looser limits for the others, to 0.04 eV/Å or for 80 steps. A band that passes a resting place is split there. A top image that hasn't settled is then moved on its own, by BFGS. A hop is given up if its ends relax to other places, if over 0.12 eV/Å is left on its top image, or if an atom jumps over 2.2 Å between images. In a larger cell BFGS relaxes each form and saddle to 0.01 eV/Å or for 110 steps, with a saddle kept from moving along its band. Any band still running 120 minutes into the search is stopped, and so is any relaxation at 180 minutes. Within one search, any second potential only recalculates the energies, with no atom moved, and its figures aren't given here."]}, "run_times": {"this_calculation": ["The learned potential PET-MAD, relaxations and nudged elastic bands for an interstitial's hops (65 atoms, at least 13 paths, minima and saddles relaxed again with 321 atoms): 76 min on 16 vCPUs (Intel Xeon).", "The learned potential PET-OMat, relaxations and nudged elastic bands for an interstitial's hops (65 atoms, at least 12 paths, minima and saddles relaxed again with 321 atoms): 1.7 h on 16 vCPUs (Intel Xeon).", "Together these used 47 vCPU-hours."]}}